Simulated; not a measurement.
{"fragment": "COH", "formula": "CHO", "face": "PtSi(011)", "about": "Part of a network of reactions for the thermal atomic layer deposition of PtSi on itself. The slab was cut from the crystal at rev-vdW-DF2's lattice (a = 5.657, b = 3.626, c = 5.967 Å), and is 8.2 Å thick, with its lowest 50% of atoms held and Si outermost. In rev-vdW-DF2 it had the lowest surface energy of 37 endings of 9 low-index faces that aren't polar, each in its smallest cell, at chemical potentials midway between those of the film's equilibria with its two neighbouring solids. In rev-vdW-DF2's tests of this slab with Cl, CO and an adatom, a finer k-mesh than the energies' moved an energy of adsorption by up to 0.02 eV (1.4%), and more held layers by 0.11 eV (9.7%), where the percentages are of those energies' mean size.", "method": "Plane-wave PAW DFT. rev-vdW-DF2 made the structures and vibrations, from starts that learned potentials proposed, and r²SCAN+rVV10, optB88-vdW and RPBE are single points on those structures. optB88-vdW is close kin to rev-vdW-DF2, so their agreement shows little, and RPBE has no dispersion, so it binds large fragments too weakly. A star marks what is adsorbed. Each fragment is alone in its cell on a clean face, where a film that grows is crowded and rough. Energies are electronic, with no zero-point energy unless they say so. The slab is Pt48Si48, with its lowest 48 atoms held, in a cell of 1.58 nm² by 25 Å, with a dipole correction. Its k-mesh is 2×2 shifted for structures and 2×2 shifted for energies, which are extrapolated from a Gaussian smearing of 0.2 eV. Each energy had a search for lower electronic states. rev-vdW-DF2's also tested for a magnet, and the other methods have spin only where it found one. Free molecules and solids were relaxed in rev-vdW-DF2 too, in cells and meshes of their own, and each method has one cutoff for them and the slab. Atoms count as bonded within 1.22 times the sum of their covalent radii plus 0.1 Å, and hollows of different stacking aren't told apart. Wavenumbers are with the slab held still, so by the reduced mass the stretch of a bond to one of its atoms is too low, by up to about half where that atom is much the lighter.", "search": "The learned potential PET-MAD relaxed 40 starts, which were made by docking it at random sites. It then tried 16 changes to the lowest. Another learned potential relaxed 96 more starts. DFT relaxed 5 of the proposed structures.", "known_errors": ["Against 9 binding energies of H, O and small molecules on Ru, Rh and Ir, derived from measurements, the mean absolute error was 0.33 eV (29% of the mean size) in rev-vdW-DF2, 0.49 (43%) in r²SCAN+rVV10, 0.33 (29%) in optB88-vdW and 0.29 (25%) in RPBE. In rev-vdW-DF2, all of them were too strong. RPBE's error is mostly that of NH₃ and two alkanes, which it binds too weakly or not at all. In rev-vdW-DF2, 7 differences between them of over 0.2 eV (0.61 on average) were 25% off, and 100% had the right sign. So rev-vdW-DF2 missed our pass mark (0.2 eV and 25%, with differences under 50% off and 85% right in sign). Trends between faces are barely tested. No measured case had a halogen, a precursor or a large ligand, or was on Mo or a compound.", "A random 75 early fragments were searched again, about three times as hard and from another seed. In rev-vdW-DF2 that found a state over 0.1 eV lower (3% of a mean formation energy) in 6 of them, by at most 0.8 eV. The larger ones among them had had about 50 to 65 starts on PET-MAD, where later ones have 112."], "first_starts_that_became_something_else_on_PET-MAD": {"CO* + H*": 6, "OH* + C*": 2}, "formation_energy_eV": {"reaction": "CH4(g) + H2O(g) → COH* + 2.5 H2(g)", "rev-vdW-DF2": 2.57, "r²SCAN+rVV10": 2.67, "optB88-vdW": 2.52, "RPBE": 3.06, "range": "0.54 eV, 20% of their mean size (0.15 eV without RPBE)", "signs": "agree"}, "in_rev-vdW-DF2": {"bonded": "C to 2 Si", "bonds_to_the_slab_Å": {"C1–Si(s)": [1.89, 1.92]}, "own_bonds_Å": {"C1–O2": 1.33, "O2–H3": 0.98}, "bader_charge_e": -1.14, "bader_charges_e": {"C1": -0.62, "O2": -1.08, "H3": 0.57}, "work_function_eV": {"clean": 5.07, "with_it": 4.82}, "largest_move_of_a_slab_atom_Å": 0.8, "wavenumbers_cm-1": "68 188 381 409 464 627 1167 1274 3521", "poses_and_their_eV_above_it_on_the_structures_mesh": [["C to 2 Si", 0.0], ["C to 2 Si", 0.13], ["C to 2 Pt and 1 Si", 0.16]], "structure_Å": "C1 0.00 0.00 1.07; O2 0.77 -0.62 1.96; H3 1.51 -0.03 2.24; Si(s) -0.05 1.77 0.34; Si(s) -1.27 -0.82 -0.06"}, "notes_on_the_results": {"doubts": ["It moves an atom of the slab by 0.8 Å, so it doesn't simply lie on the face as that was cut."]}, "run_times": ["a search for a fragment's poses with the learned potential PET-MAD (99 atoms): 310 s on 16 vCPUs (Intel Xeon).", "relaxations with a learned potential, and not DFT (99 atoms): 13 s on one shared H100.", "rev-vdW-DF2 relaxation of a slab, 6 runs (96 to 99 atoms): 43 to 425 s each on 16 vCPUs (AMD EPYC, Intel Xeon).", "rev-vdW-DF2 single point on a slab, with a search for lower electronic states, 3 runs (96 to 99 atoms): 25 to 1,094 s each on 16 vCPUs (AMD EPYC, Intel Xeon).", "r²SCAN+rVV10 single point on a slab, with a search for lower electronic states, 2 runs (96 to 99 atoms): 137 to 148 s each on 16 vCPUs (AMD EPYC).", "optB88-vdW single point on a slab, with a search for lower electronic states, 2 runs (96 to 99 atoms): 42 to 55 s each on 16 vCPUs (AMD EPYC, Intel Xeon).", "RPBE single point on a slab, with a search for lower electronic states, 2 runs (96 to 99 atoms): 25 to 40 s each on 16 vCPUs (AMD EPYC, Intel Xeon).", "rev-vdW-DF2 force constants of an adsorbate by finite differences in the DFT code (99 atoms): 1,294 s on 16 vCPUs (Intel Xeon)."]}